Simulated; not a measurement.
{"formula": "FePO4·2H2O", "space_group": "P2_1/c", "property": "effective masses", "method": {"name": "r²SCAN+U without spin–orbit coupling or phonons, as the bare bands' conductivity masses, averaged over each edge's carriers at 300 K", "program": "The DFT code and BoltzTraP2 26.3.1"}, "notes": ["A carrier's mass is the harmonic mean over directions.", "The distance to the next band is the least at one k-point, among the states within 0.1 eV of the edge.", "The moments are held in their order, which a real crystal may have lost at 300 K. Another order, even of nearly the same energy, can halve or double a heavy mass.", "Values are capped at 50 mₑ. A heavier mass is only rough, and the interpolation's noise can make it far too light.", "These masses can depend strongly on the U, and with the same U two codes differed by a quarter in one of our tests. Real carriers in such a crystal may hop as small polarons, which are left out.", "Coordinates of k are in the reciprocal axes of the conventional cell.", "The remaining notes are on the crystal's structure and ground state.", "In our tests on oxides, the gap in r²SCAN with a U missed measured ones by 0.5 eV on average, and was about as often too wide as too narrow.", "r²SCAN+U can choose the wrong magnetic order, or give one to a crystal that really has none."], "caution": "Some of these results are doubtful; see the notes after them.", "values": {"electron_mass_mₑ": 17, "electron_masses_by_direction_mₑ": {"along a": 5.8, "normal to the ab plane": "over 50", "along b": "over 50"}, "electron_density_of_states_mass_mₑ": 14, "effective_density_of_conduction_states_at_300_K_per_cm3": 1.4e+21, "conduction_bottom_at": "zone-boundary point k = (0, 0, 0.5)", "distance_to_the_next_conduction_band_of_its_spin_eV": 0.01, "hole_mass_mₑ": 5.5, "hole_masses_by_direction_mₑ": {"at 8° from a": 3.1, "along b": 8.7, "at 8° from the normal to the ab plane": 9.2}, "hole_density_of_states_mass_mₑ": 5.5, "effective_density_of_valence_states_at_300_K_per_cm3": 3.2e+20, "valence_top_at": "zone-boundary point k = (0, 0.5, 0)", "distance_to_the_next_valence_band_of_its_spin_eV": 0.0}, "structure": {"cell": {"a": 5.26, "b": 10.019, "c": 9.917, "beta": 119.45}, "sites": [["Fe", "4e", 0.1245, 0.1749, 0.2097], ["H", "4e", 0.0898, 0.0372, 0.7471], ["H", "4e", 0.3483, 0.1567, 0.519], ["H", "4e", 0.3618, 0.5582, 0.2958], ["H", "4e", 0.4072, 0.6846, 0.0239], ["P", "4e", 0.2625, 0.6432, 0.673], ["O", "4e", 0.0591, 0.6721, 0.7402], ["O", "4e", 0.1438, 0.7081, 0.5124], ["O", "4e", 0.1488, 0.5575, 0.2506], ["O", "4e", 0.2869, 0.0093, 0.1632], ["O", "4e", 0.4036, 0.1398, 0.4399], ["O", "4e", 0.4342, 0.2038, 0.7181]], "relaxed_in": "r²SCAN+U (U = 2.5 eV on Fe)", "starting_structure": "a measured one from the Crystallography Open Database"}, "ground_state": {"method": "r²SCAN+U", "program": "dft", "energy_above_hull_meV_per_atom": 0, "magnetic_order": "antiferromagnetic"}, "notes_on_the_results": {"notes": ["The conduction band comes within 0.02 eV of its bottom at the zone-boundary point k = (0, 0.5, 0) too.", "Electrons, whose edge lies at the zone-boundary point k = (0, 0, 0.5): 5.83 mₑ along a, 380 normal to the ab plane and 400 along b, with a harmonic mean of 17.0. Their band comes within 0.02 eV of that edge at the zone-boundary point k = (0, 0.5, 0), where the gap counts as direct. Their density-of-states mass, with all bands and valleys, is 14.5 mₑ. At the edge's own wavevector, the next band of its spin lies 0.03 eV higher. Among the states within 0.1 eV of the edge, that vertical distance falls to about 0.01 eV.", "The remaining notes are on the crystal's structure and ground state.", "The crystal's relaxation moved far from the starting structure."], "on_the_method": {"known_error": "We have no test on magnets or on bands as narrow as its electrons' and holes', whose masses depend strongly on the functional and the U, and whose real carriers often hop as small polarons."}}, "run_times": {"this_property": ["r²SCAN+U single point with band energies, 5 runs (48 atoms, 84 k-points, spin-polarised): from 39 s (bands at 62 k-points) to 3.1 min (bands at 320 k-points) on 16 vCPUs (AMD EPYC), summing to 9.8 min.", "BoltzTraP2, band interpolation and Boltzmann transport (48 atoms, 30 bands, 454 irreducible k-points): 11 s on 4 vCPUs (AMD EPYC).", "Together these used 2.6 vCPU-hours."]}}